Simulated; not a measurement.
{"formula": "Sr2PdPtSn4", "space_group": "Amm2", "property": "plasma frequency and Fermi velocity", "method": {"name": "r²SCAN", "program": "The DFT code and BoltzTraP2 26.3.1", "known_error": "In our tests on 28 metals, its plasma frequencies missed the measured ones by 13% in the median and were mostly too high, most of all in the magnets Fe and FeSn, at 1.7 and 2.6 times the measured."}, "notes": ["BoltzTraP2 interpolated the bands from 1224 irreducible k-points. The sums over the Fermi surface are at 300 K, without spin–orbit coupling. The plasma frequency is Drude's, unscreened. All electrons are taken to have one mean free path λ, which isn't calculated. Correlations that make electrons heavier are left out."], "structure": {"cell": {"a": 7.649, "b": 4.427, "c": 11.971}, "sites": [["Sr", "2a", 0, 0, 0], ["Sr", "2b", 0.5, 0, 0.1229], ["Pd", "2a", 0, 0, 0.2718], ["Pt", "2b", 0.5, 0, 0.8515], ["Sn", "4c", 0.2008, 0, 0.7143], ["Sn", "4c", 0.2989, 0, 0.4061]], "relaxed_in": "r²SCAN", "starting_structure": "a calculated one from the Open Quantum Materials Database"}, "values": {"plasma_frequency_eV": 4.27, "rms_fermi_velocity_1e5_m_per_s": 7.37, "resistivity_times_mean_free_path_1e-16_ohm_m2": 20.8, "lowest_plasma_frequency_eV": 4.03, "highest_plasma_frequency_eV": 4.41, "resistivity_times_mean_free_path_along_best_axis_1e-16_ohm_m2": 18.2, "resistivity_times_mean_free_path_along_worst_axis_1e-16_ohm_m2": 23.8}, "ground_state": {"method": "r²SCAN", "program": "dft", "energy_above_hull_meV_per_atom": 17, "magnetic_order": "none"}, "notes_on_the_results": {"notes": ["The plasma frequency is 4.41 eV along b, 4.37 along a and 4.03 along c, with a root mean square of 4.27. On their own k-mesh, these sums have 0.33 states per eV and atom at the Fermi level.", "The resistivity times λ is 18.2 × 10⁻¹⁶ Ω m² along a, 21.4 along b and 23.8 along c, with a harmonic mean of 20.8."]}, "run_times": {"this_property": ["r²SCAN single point with band energies (8 atoms, 240 k-points, bands at 83 k-points): 37 s on 4 vCPUs (AMD EPYC).", "r²SCAN single point with band energies, 6 runs (8 atoms, 240 k-points): from 17 s (bands at 192 k-points) to 52 s (bands at 1,224 k-points) on 16 vCPUs (AMD EPYC), summing to 3.0 min.", "BoltzTraP2, band interpolation and Boltzmann transport, 4 runs (8 atoms, 5 bands): from 7 s (83 irreducible k-points) to 15 s (1,224 irreducible k-points) on 4 vCPUs (AMD EPYC), summing to 37 s.", "Together these used 53 vCPU-minutes."]}}